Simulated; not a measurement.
{"formula": "W5B21", "space_group": "P6_3/m", "property": "relaxed structure and ground state", "method": {"name": "BEEF-vdW", "program": "VASP 6.6.1", "in_general": "The crystal is relaxed with density functional theory in VASP, a plane-wave PAW code, using BEEF-vdW, a nonlocal van der Waals functional that was trained on molecules, solids and surfaces, with spin. DFT starts from a learned potential's guess (PET-MAD or PET-OMat) where that lies near the starting structure, and from the starting structure too where the guess goes far. A few collinear magnetic orders are tried wherever a moment survives, and the relaxation keeps the starting symmetry unless such an order lowers it. All this is at 0 K, for perfectly ordered crystals, without zero-point energy, spin–orbit coupling or a Hubbard U. VASP gives the energies, forces and stresses, and our own optimiser moves the atoms and the cell, with the stress corrected for the finite cutoff.", "caveats": ["The compound usually called WB₄ is really about WB₄.₂, with triangles of B in place of a third of the W on one site, at random. This is an ordered model of it. Stoichiometric WB₄, made under high pressure, is calculated apart."]}, "structure": {"cell": {"a": 8.995, "c": 6.373}, "sites": [["W", "2a", 0, 0, 0.25], ["W", "2c", "1/3", "2/3", 0.25], ["W", "6h", -0.0012, 0.3354, 0.25], ["B", "6h", 0.5478, 0.3365, 0.25], ["B", "12i", 0.1109, 0.2227, 0.0017], ["B", "12i", 0.1109, 0.554, -0.0053], ["B", "12i", 0.2198, 0.4438, -0.0041]], "relaxed_in": "BEEF-vdW", "starting_structure": "a guess, made by ordering the partly filled sites of the structure that Lech et al. measured in 2015", "before_relaxation": {"space_group": "P6_3/m", "cell": {"a": 9.008, "c": 6.336}, "sites": [["W", "2a", 0, 0, 0.25], ["W", "2c", "1/3", "2/3", 0.25], ["W", "6h", 0, 0.3333, 0.25], ["B", "6h", 0.5479, 0.3333, 0.25], ["B", "12i", 0.1106, 0.2211, 0], ["B", "12i", 0.1122, 0.5561, 0], ["B", "12i", 0.2228, 0.4455, 0]]}}, "values": {"volume_Å3_per_atom": 8.59, "density_g_per_cm3": 8.52, "formation_energy_eV_per_atom": -0.22, "band_gap_eV": 0.0, "magnetic_order": "none"}, "notes_on_the_results": {"notes": ["Relaxed W₅B₂₁: space group P6_3/m, 52 atoms in the primitive cell, 8.59 Å³ per atom, 8.52 g/cm³", "Neighbours: W1 and W2 have 12 B at 2.35 to 2.38 Å and 3 W at 2.99 to 3.02 Å. W3 has 14 B at 2.32 to 2.64 Å and 2 W at 2.99 and 3.02 Å. B1 has 6 B (2 at 1.82, 2 at 1.85 and 2 at 1.88 Å) and 2 W at 2.58 and 2.64 Å. B2 has 3 B (1 at 1.72 and 2 at 1.74 Å) and 4 W (1 at 2.35, 2 at 2.36 and 1 at 2.37 Å). B3 and B4 have 4 B at 1.71 to 1.85 Å and 3 W at 2.32 to 2.38 Å.", "Formation energy: −0.220 eV per atom, from bcc W (space group Im-3m) and α-rhombohedral B (space group R-3m).", "Magnetism: no moments survive from a start with parallel spins.", "Band gap (BEEF-vdW): none, so it is a metal. The density of states at the Fermi level, averaged over about 0.1 eV, is 0.12 per eV per atom."]}, "run_times": {"this_calculation": ["The learned potential PET-MAD, first guess at the structure, which DFT may not use (52 atoms): 17 s on 4 vCPUs (Intel Xeon).", "VASP, BEEF-vdW single point, 2 runs (52 atoms): 5.2 min (12 k-points, spin-polarised, light settings) and 8.8 min (175 k-points) on 32 vCPUs.", "The learned potential PET-OMat, finite-difference Hessian to precondition DFT's relaxation, 2 runs (52 atoms): 14 s each on 4 vCPUs (AMD EPYC).", "VASP, BEEF-vdW relaxation, 2 runs (52 atoms): 14 min (80 k-points, 6 steps) and 30 min (175 k-points, 4 steps) on 32 vCPUs.", "VASP, BEEF-vdW single point with band energies (52 atoms, 150 k-points, bands at 54 k-points): 9.8 min on 32 vCPUs (AMD EPYC).", "Together these used 36 vCPU-hours."]}}